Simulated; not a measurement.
{"material": "AlN with Sc on 41.7% of the cation sites, as a (0001) film at -1% biaxial strain", "series": ["AlN with n Sc on cation sites, in a cell of 48 formula units, as a film at -1% strain: the number n changes", "AlN with 20 Sc on cation sites, in a cell of 48 formula units, as a film: the strain changes"], "method": "Plane-wave PAW DFT in our DFT code, with static nuclei, in a neutral periodic cell of 48 formula units, Al28Sc20N48. Structures were searched with the learned potential PET-MAD, which also proposed the steps, and relaxed on r²SCAN+rVV10's forces at the k-point (¼, ¼, ¼). Values in r²SCAN, PBEsol and LDA are each relaxed again in that functional, on its own lattice, and HSE06's are single points on the r²SCAN+rVV10 structures. Energies, gaps and charges are taken on four k-points that include Γ, after a search for lower electronic states, which also tries spin in the main method, and in the others if the gap is narrow. A gap is between the last filled and the first empty level there, a defect's included. The smooth cutoff is centred at 570 eV, or 510 eV in HSE06. The film is a bulk cell with no surfaces, whose plane is held at this strain from the same composition's stress-free wurtzite phase (positive is tensile). Its height is free. The cations are in one fixed quasi-random arrangement. Coordinations are Hoppe's effective ones, with their weighted bond lengths. The layered structure is the wurtzite's own cell, relaxed with each column's mean buckling held at zero, so it needn't be a minimum. Two cells' levels are lined up by the mean electrostatic potential at their N atoms. There is no vibrational, surface or interface energy.", "known_errors": ["The checks against measurements give mean differences, for r²SCAN+rVV10 unless another method is named. Our marks were set beforehand. A value's is in brackets, and changes between compositions or stresses have to be within 50% of their size, with 80% going the right way.", "The lattice constant a, against AlScN and GaScN films: 0.8% off on 13 values (mark 1%); the changes are 31% off; 9 of 9 go the right way. This met our marks.", "The ratio c/a, against AlScN, AlBN, GaScN and ZnMgO films: 0.9% off on 20 values (mark 1.5%); the changes are 33% off; 12 of 12 go the right way. This met our marks.", "The HSE06 gap, against AlScN, AlBN, AlYN and ZnMgO films: 12% off on 13 values (mark 10%); the changes are 39% off; 7 of 8 go the right way. This missed our marks.", "The dopant's share past which rock salt is lower than wurtzite, against where it first appears in films: 33% off on 4 values (mark 25%). This missed our marks. It's 49% against 35 to 40% in AlScN, 37% against 58% in ZnMgO, and 19% against 30% in AlCrN.", "Other dopants weren't checked, nor the effects of vacancies or strain.", "VASP's r²SCAN+rVV10 differs by 1% on 7 energies (of 339 meV per formula unit on average).", "In undoped crystals, on 33 energies (of 350 meV per formula unit on average), the differences from the RPA are 3% for r²SCAN+rVV10, 5% for r²SCAN, 9% for PBEsol, 6% for LDA and 4% for HSE06.", "A doped cell's stress-free phases are searched twice, the second time harder. So a lower form may remain.", "Another quasi-random arrangement of the dopants changed 36 energies between phases by 5% on average, and 27 meV per formula unit at most."], "energy_over_the_wurtzite_phase_meV_per_formula_unit": {"layered hexagonal (held flat)": {"r²SCAN+rVV10": 235.5, "r²SCAN": 254.5, "PBEsol": 182.9, "LDA": 160.0, "HSE06": 234.4, "methods_agree_on_the_sign": "yes"}}, "lowest_of_these": {"r²SCAN+rVV10": "wurtzite", "r²SCAN": "wurtzite", "PBEsol": "wurtzite", "LDA": "wurtzite", "HSE06": "wurtzite"}, "changes": {"from": "AlN with Sc on 41.7% of the cation sites, as a (0001) film at 0% biaxial strain", "the layered hexagonal (held flat) phase's energy over the wurtzite phase's, in meV per formula unit": {"r²SCAN+rVV10": 65.9, "r²SCAN": 66.7, "PBEsol": 61.0, "LDA": 59.4, "HSE06": 65.3, "methods_agree_on_the_sign": "yes"}, "the wurtzite phase's gap, in eV": {"r²SCAN+rVV10": 0.18, "r²SCAN": 0.14, "PBEsol": 0.28, "LDA": 0.36, "HSE06": 0.23, "methods_agree_on_the_sign": "yes"}, "the wurtzite phase's last filled and first empty levels, in eV": {"HSE06": [-0.15, 0.09]}}, "phases": {"wurtzite": {"search": "PET-MAD relaxed 17 starts, of which 17 kept this phase, and r²SCAN+rVV10 refined 1.", "r²SCAN+rVV10": {"a_A": 3.275, "c_A": 5.054, "c_over_a": 1.543, "mean_u": 0.3935, "least_and_most_buckling_of_a_column_A": [0.36, 0.65], "volume_per_cation_site_A3": 23.47, "by_element": {"Al": {"coordination": 4.0, "bond_A": 1.907, "bader_charge_e": 2.49}, "Sc": {"coordination": 4.0, "bond_A": 2.068, "bader_charge_e": 1.88}, "N": {"coordination": 3.8, "bond_A": 1.957, "bader_charge_e": -2.23}}, "mean_stress_in_the_plane_GPa": -2.4}, "r²SCAN": {"a_A": 3.274, "c_A": 5.08}, "PBEsol": {"a_A": 3.285, "c_A": 5.018}, "LDA": {"a_A": 3.269, "c_A": 4.939}, "gap_eV": {"r²SCAN+rVV10": 3.74, "r²SCAN": 3.78, "PBEsol": 3.29, "LDA": 3.18, "HSE06": 4.66}}, "layered hexagonal (held flat)": {"r²SCAN+rVV10": {"a_A": 3.275, "c_A": 4.53, "c_over_a": 1.383, "mean_u": 0.5, "least_and_most_buckling_of_a_column_A": [0.0, 0.0], "volume_per_cation_site_A3": 21.04, "by_element": {"Al": {"coordination": 3.5, "bond_A": 1.852, "bader_charge_e": 2.51}, "Sc": {"coordination": 4.2, "bond_A": 2.035, "bader_charge_e": 1.85}, "N": {"coordination": 3.6, "bond_A": 1.913, "bader_charge_e": -2.24}}, "mean_stress_in_the_plane_GPa": -29.4}, "r²SCAN": {"a_A": 3.274, "c_A": 4.555}, "PBEsol": {"a_A": 3.285, "c_A": 4.494}, "LDA": {"a_A": 3.269, "c_A": 4.432}, "gap_eV": {"r²SCAN+rVV10": 1.55, "r²SCAN": 1.58, "PBEsol": 1.12, "LDA": 1.05, "HSE06": 2.29}, "last_filled_and_first_empty_levels'_shifts_from_the_wurtzite_phase_eV": {"HSE06": [1.52, -0.86]}}}, "r²SCAN+rVV10_structure_of_the_wurtzite_phase": {"cell_A": [[9.824, 0.0, 0.0], [0.0, 11.344, 0.0], [0.0, 0.0, 10.108]], "fractional_positions": {"Al": "0.9984 0.0048 0.9972; 0.1649 0.2425 0.9971; 0.9930 0.0054 0.5064; 0.1531 0.2522 0.5068; 0.9949 0.1675 0.7535; 0.1576 0.4117 0.7521; 0.9951 0.6699 0.2600; 0.1582 0.9215 0.2559; 0.9912 0.4960 0.5110; 0.9945 0.6680 0.7456; 0.1598 0.9205 0.7501; 0.3333 0.1709 0.2606; 0.5043 0.4104 0.2616; 0.5105 0.2483 0.5040; 0.5031 0.7512 0.0005; 0.5091 0.9213 0.2550; 0.5051 0.9136 0.7502; 0.8342 0.2505 0.9932; 0.6760 0.0012 0.5080; 0.8347 0.2497 0.5122; 0.6747 0.1640 0.7490; 0.8320 0.4154 0.7507; 0.6636 0.4965 0.9981; 0.8378 0.9130 0.2572; 0.6791 0.4994 0.5067; 0.8328 0.7478 0.5056; 0.6735 0.6674 0.7557; 0.8395 0.9183 0.7458", "Sc": "0.0013 0.1605 0.2465; 0.1604 0.4118 0.2459; 0.9944 0.4973 0.9862; 0.1575 0.7582 0.0019; 0.1542 0.7558 0.4939; 0.3331 0.9992 0.0036; 0.5013 0.2515 0.9974; 0.3344 0.0027 0.4846; 0.3292 0.1637 0.7358; 0.5073 0.4171 0.7362; 0.3356 0.4960 0.0001; 0.3343 0.6722 0.2462; 0.3288 0.4922 0.4919; 0.5138 0.7529 0.5002; 0.3306 0.6719 0.7483; 0.6742 0.9975 0.9907; 0.6698 0.1632 0.2535; 0.8314 0.4181 0.2510; 0.8347 0.7538 0.9942; 0.6696 0.6653 0.2418", "N": "0.9968 0.9880 0.1857; 0.1779 0.2381 0.1851; 0.9932 0.1669 0.4542; 0.1434 0.4102 0.4503; 0.9989 0.0053 0.6934; 0.1474 0.2538 0.6929; 0.9982 0.1677 0.9451; 0.1652 0.4005 0.9424; 0.9975 0.5167 0.1906; 0.1530 0.7591 0.2151; 0.9839 0.6557 0.4495; 0.1472 0.9313 0.4397; 0.9967 0.5000 0.7036; 0.1498 0.7589 0.7018; 0.9989 0.6668 0.9293; 0.1556 0.9296 0.9373; 0.3352 0.0021 0.2215; 0.4914 0.2507 0.2073; 0.3305 0.1874 0.4548; 0.5211 0.4108 0.4548; 0.3341 0.9819 0.6951; 0.5152 0.2396 0.6915; 0.3251 0.1687 0.9393; 0.5089 0.4211 0.9375; 0.3443 0.4917 0.2156; 0.5031 0.7666 0.1908; 0.3344 0.6706 0.4547; 0.5210 0.9266 0.4408; 0.3171 0.4936 0.7005; 0.5173 0.7520 0.7031; 0.3385 0.6740 0.9608; 0.5020 0.9063 0.9366; 0.6751 0.9886 0.1976; 0.8358 0.2507 0.1799; 0.6748 0.1646 0.4596; 0.8340 0.4106 0.4595; 0.6717 0.9984 0.6992; 0.8342 0.2504 0.7001; 0.6778 0.1705 0.9374; 0.8176 0.4100 0.9391; 0.6525 0.4901 0.1858; 0.8453 0.7561 0.2001; 0.6825 0.6572 0.4464; 0.8359 0.9151 0.4504; 0.6845 0.5101 0.6930; 0.8329 0.7529 0.6974; 0.6581 0.6594 0.9483; 0.8499 0.9234 0.9300"}}, "run_times": ["one phase's search with PET-MAD, and its r²SCAN+rVV10 relaxations in our DFT code (96 atoms): 173 s on 4 vCPUs (AMD EPYC).", "one phase's search with PET-MAD, and its r²SCAN+rVV10 relaxations in our DFT code (96 atoms): 137 s on 8 vCPUs (AMD EPYC).", "one phase's r²SCAN+rVV10 relaxations in our DFT code as a clamped film, with starts and steps from PET-MAD (96 atoms): 206 s on 4 vCPUs (AMD EPYC).", "one route's r²SCAN+rVV10 relaxations and elastic bands in our DFT code, with starts and steps from PET-MAD (96 atoms): 855 s on 8 vCPUs (AMD EPYC).", "r²SCAN+rVV10 single points in our DFT code, with a search for lower electronic states and Bader charges (96 atoms): 211 s on 16 vCPUs (AMD EPYC).", "the phases, bands and saddle relaxed again in r²SCAN, in our DFT code, with steps from PET-MAD (96 atoms): 434 s on 8 vCPUs (AMD EPYC).", "r²SCAN single points in our DFT code, with a search for lower electronic states (96 atoms): 128 s on 16 vCPUs (AMD EPYC).", "the phases, bands and saddle relaxed again in PBEsol, in our DFT code, with steps from PET-MAD (96 atoms): 392 s on 8 vCPUs (AMD EPYC).", "PBEsol single points in our DFT code, with a search for lower electronic states (96 atoms): 32 s on 16 vCPUs (AMD EPYC).", "the phases, bands and saddle relaxed again in LDA, in our DFT code, with steps from PET-MAD (96 atoms): 531 s on 8 vCPUs (AMD EPYC).", "LDA single points in our DFT code, with a search for lower electronic states (96 atoms): 30 s on 16 vCPUs (AMD EPYC).", "HSE06 single points in our DFT code, with a search for lower electronic states (96 atoms): 27 s on one H200."]}